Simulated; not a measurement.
{"formula": "CaMoO4", "space_group": "I4_1/a", "property": "the electronic and static permittivities, Born charges and optical vibrations at Γ", "method": {"name": "the dielectric response, starting from the crystal as relaxed in r²SCAN+rVV10", "program": "our DFT code", "run_in": "r²SCAN+rVV10", "as_run": ["Our DFT code calculated the response to a field by perturbation theory in r²SCAN, and the vibrations at Γ from displacements in r²SCAN+rVV10, for the relaxed crystal."], "by_quantity": ["birefringence: r²SCAN, of the electrons alone, at long wavelengths; in size", "electronic permittivity: r²SCAN", "refractive index: r²SCAN, of the electrons alone, at long wavelengths"], "in_general": "Perturbation theory gives the electronic permittivity and, except in most magnets, the Born charges. Where it can't take the ground state's functional, another stands in. Harmonic vibrations give the ions' part. Against measurements, r²SCAN's electronic permittivity was typically 5% off (HSE06's 2%), at worst 31% high or 66% low, and the top frequency 3%. Across 120 crystals, r²SCAN's static permittivity was typically 4% off below 20, and 21% above. Our DFT code gives the electrons' response and force constants. A repeat uses VASP. Our own scripts take slopes where runs give only forces or Berry phases, impose symmetry and sum rules, find the modes, and apply Gonze and Lee's formulas."}, "notes": ["Our DFT code calculated the response to a field by perturbation theory in r²SCAN, and the vibrations at Γ from displacements in r²SCAN+rVV10, for the relaxed crystal."], "values": {"electronic_permittivity": "3.8 (in r²SCAN)", "static_permittivity": 10.8, "refractive_index": "1.948 (in r²SCAN)", "birefringence": "0.005 (in r²SCAN)", "lowest_optical_vibration_at_Γ_in_cm⁻¹": 113, "highest_vibration_at_Γ_without_the_longitudinal_shift_in_cm⁻¹": 897, "highest_vibration_at_Γ_with_the_longitudinal_shift_in_cm⁻¹": 920}, "structure": {"origin_choice": 2, "cell": {"a": 5.203, "c": 11.302}, "sites": [["Ca", "4a", 0, 0.25, 0.125], ["Mo", "4b", 0, 0.25, 0.625], ["O", "16f", 0.1527, 0.0075, 0.7104]], "relaxed_in": "r²SCAN+rVV10", "starting_structure": "a measured one from the Crystallography Open Database"}, "notes_on_the_results": {"notes": ["Electronic permittivity ε∞, with the ions held: 3.79 in the plane of a and b and 3.81 along c, with a mean of 3.80. Well below the gap and above the vibrations, the mean gives a refractive index of 1.948, and the birefringence is 0.005, with the higher index for a field along c.", "Born charges in e, as means over directions: Ca +2.87, Mo +4.60, O −1.87 (principal values −3.32, −1.22 and −1.07).", "Static permittivity, with the ions free and the cell held: 11.5 in the plane of a and b and 9.34 along c, with a mean of 10.8. Of the 7.00 that the ions add to the mean, 2.56 comes from the vibration at 214 cm⁻¹ (kinetic energy 75% Ca and 16% Mo), 1.28 from that at 150 cm⁻¹ (95% O) and 1.18 from that at 248 cm⁻¹ (77% O and 19% Ca). The polar vibrations' mean frequency, weighted by what each adds and taken over inverse squares, is 220 cm⁻¹.", "Optical vibrations at Γ, without the longitudinal shift, run from 113 to 897 cm⁻¹, and number 33. The lowest one's kinetic energy is 72% Mo and 24% O, and the highest one's 100% O. With the field that a long polar wave brings, the highest frequency in any direction is 920 cm⁻¹, and that vibration's kinetic energy is 79% O and 21% Mo."]}, "run_times": {"this_calculation": ["Our DFT code, r²SCAN+rVV10 finite-difference Γ-point phonons with their ground state (12 atoms, 75 k-points): 7.4 min on 16 vCPUs (Intel Xeon).", "Our DFT code, r²SCAN DFPT permittivity and Born charges with their ground state (12 atoms, 75 k-points): 36 s on 16 vCPUs (Intel Xeon).", "Together these used 2.1 vCPU-hours."]}}